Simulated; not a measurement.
{"formula": "MgCdS2", "space_group": "P3m1", "property": "relaxed structure and formation energy", "method": {"name": "r²SCAN", "program": "dft", "known_error": "On compounds other than oxides and halides in our tests, it missed measured formation enthalpies by 0.06 eV per atom and volumes by 1.6% on average. Its competing phases and elements may have used any of our builds. Put on one zero, their energies agreed within 0.13 meV per atom in nine of ten, but about one magnetic run in fifty ended in another state."}, "notes": ["A learned potential took the relaxation's first steps, and DFT finished it. No distortion of lower symmetry was looked for, except any that an order of spins or orbitals brings, so the crystal may be unstable against one.", "The hull is built from a list of measured and predicted phases of these elements, in the same method. Most of those were relaxed by a learned potential and then loosely by DFT, which in a few left the potential's cell as it was.", "A label such as S1 counts that element's sites, in the structure's order.", "The formation energy is relative to hcp Mg, hcp Cd and orthorhombic S₈.", "The gap in r²SCAN is typically 20 to 30% too narrow, by our tests."], "caution": "Some of these results are doubtful; see the notes after them.", "values": {"formation_energy_eV_per_atom": -1.157, "energy_above_hull_meV_per_atom": 86, "cohesive_energy_eV_per_atom": 3.33, "band_gap_eV": 2.25, "gap_is_direct": true, "least_direct_gap_eV": 2.25, "density_g_per_cm3": 3.85, "volume_Å3_per_atom": 21.63, "magnetic_order": "none", "dimensions_of_bonding": 3, "is_polar": true, "nearest_neighbours_Å": {"Cd–S": 2.45, "Mg–S": 2.48}, "neighbours": {"Mg": "6 S (3 at 2.48 and 3 at 2.90 Å) [MgS₆ octahedron, uneven bonds, angles 85 to 104°]", "Cd": "4 S (1 at 2.45 and 3 at 2.59 Å) [CdS₄ tetrahedron, angles 98 to 119°]", "S1": "1 Cd at 2.45 Å and 3 Mg at 2.48 Å", "S2": "3 Cd at 2.59 Å and 3 Mg at 2.90 Å"}, "shortest_distances_of_other_pairs_Å": {"Mg–Cd": 3.83, "Mg–Mg": 3.9, "Cd–Cd": 3.9}, "lowest_mixture_of_other_formulas": [{"formula": "CdS", "space_group": "P6_3mc", "share_of_atoms": 0.5, "formation_energy_eV_per_atom": -0.81, "structure_is_from": "the Materials Project"}, {"formula": "MgS", "space_group": "Fm-3m", "share_of_atoms": 0.5, "formation_energy_eV_per_atom": -1.677, "structure_is_from": "the Materials Project"}], "energy_above_that_mixture_meV_per_atom": 86}, "structure": {"cell": {"a": 3.899, "c": 6.571}, "sites": [["Mg", "1a", 0, 0, 0], ["Cd", "1b", "1/3", "2/3", 0.4708], ["S", "1b", "1/3", "2/3", 0.8431], ["S", "1c", "2/3", "1/3", 0.2771]], "relaxed_in": "r²SCAN", "before_relaxation": {"source": "a calculated one from the Alexandria database", "space_group": "P3m1", "cell": {"a": 3.931, "c": 6.601}, "sites": [["Mg", "1a", 0, 0, 0], ["Cd", "1b", "1/3", "2/3", 0.4714], ["S", "1b", "1/3", "2/3", 0.8457], ["S", "1c", "2/3", "1/3", 0.2772]]}}, "notes_on_the_results": {"notes": ["In a separate calculation of its elastic constants at 0 K, a strain lowered the structure's energy, so it came out mechanically unstable. These values are for it undistorted.", "Through its 6 S, Mg shares edges with 6 Mg and 3 Cd, and corners with 6 Cd. Through its 4 S, Cd shares edges with 3 Mg, and corners with 6 Mg and 6 Cd (Cd–S–Cd 98°).", "Another structure of this formula, one built by analogy in space group P-4m2, lies 68 meV per atom below the crystal. That structure has a formation energy of −1.226 eV per atom and 23.9 Å³ per atom, and is listed with 4 atoms in its primitive cell. On its own mesh of k-points, that structure's gap is 2.6 eV in r²SCAN.", "No moments survive from a start with parallel spins.", "The band gap is direct, at Γ."]}, "run_times": {"relaxation_and_ground_state": ["The learned potential PET-MAD, first guess at the structure, which DFT may not use (4 atoms): 18 s on 4 vCPUs (AMD EPYC).", "r²SCAN single point, 2 runs (4 atoms): 6 s (450 k-points) and 7 s (144 k-points, spin-polarised) on 4 vCPUs (AMD EPYC).", "r²SCAN relaxation (4 atoms, 144 k-points, 4 steps): 7 s on 4 vCPUs (AMD EPYC).", "r²SCAN single point with band energies, 2 runs (4 atoms, 144 k-points): 4 s (bands at 3 k-points) and 10 s (bands at 99 k-points) on 4 vCPUs (AMD EPYC).", "Together these used 3.5 vCPU-minutes."]}}